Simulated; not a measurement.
{"material": "amorphous Mg₃₀Sn₂₈In₂₃Si₁₉ oxide", "family": "amorphous oxide semiconductors", "design": {"base": "Sn", "second": "Si", "second_percent": 19, "third": "Mg", "third_percent": 30, "fourth": "In", "fourth_percent": 23}, "nominal_atomic_percent": {"In": 8.9, "Mg": 11.61, "O": 61.32, "Si": 7.35, "Sn": 10.83}, "method": "One cell of this glass, which learned potentials quenched from the melt and DFT then relaxed. One cell's values scatter about the glass's. Springs kept the hot anions from pairing. So fast a quench leaves more disorder than a real glass has, and the composition may really crystallise or unmix. VASP then calculated the cells in r²SCAN+rVV10 at one k-point, without spin. A cell counts as relaxed if no force is over 0.15 eV/Å. A learned potential proposes how the ions follow a strain or a field, and directions in which it slides are pinned. That can leave one cell's modulus a fifth too high. The moduli are Voigt's averages, an upper bound. Neighbours are counted within 1.32 times the cation's usual distance to its three nearest anions, and their means are over the cations. The mean bond length averages each kind of bond's median. The formation energy is from the elements' crystals and molecules, whose runs had their own cutoff and k-meshes, with no correction. The electrons' responses are plain r²SCAN's. The spectrum is of independent electrons on a finer mesh, with the empty bands raised by HSE06's shift. Tauc's line is fitted where α is 30,000 to 200,000 per cm, and no gap is given where it ends well below the cells' lowest transitions. The index is at 633 nm, from ε∞ in a finite field, with that spectrum's dispersion.", "check_against_measurements": {"summary": "Against measurements on dense films and bulk glasses of oxides and oxynitrides, this method's mean error, and its root-mean-square error in a change, were: density 1% low and 5% (45 cases); Young's modulus 18% low and 21% (29 cases); index 1% high and 3% (34 cases); dielectric constant κ 3% low and 37% (76 cases); Tauc gap 13% low and 23% (31 cases, and 1 with no value). Over amorphous materials of all sorts, they were 1% high and 2% for 50 bond lengths, and 1% high and 13% for 53 coordination numbers. No formation energy or thermal conductivity was compared.", "properties": {"density": {"bar": "met", "least_change_taken_as_resolved": "12%"}, "Young's modulus": {"bar": "missed, with an error in a change of 21% (23% among films), against a bar of 11% and 64% for predicting no change", "least_change_taken_as_resolved": "26%"}, "refractive index": {"bar": "missed, with an error in a change of 4.1% among films, against a bar of 3.5% and 19% for predicting no change", "least_change_taken_as_resolved": "7%"}, "dielectric constant κ": {"bar": "missed, with an error in a change of 37% (45% among films), against a bar of 15% and 90% for predicting no change", "least_change_taken_as_resolved": "57%"}, "mean bond length": {"bar": "missed, with an error in a change of 2.7% among films, against a bar of 2% and 22% for predicting no change", "least_change_taken_as_resolved": "4%"}, "mean coordination number": {"bar": "missed, with an error in a change of 13% (15% among films), against a bar of 10% and 69% for predicting no change", "least_change_taken_as_resolved": "17%"}}}, "atoms_in_the_cell": {"In": 8, "Mg": 11, "O": 59, "Si": 7, "Sn": 11}, "density_g_per_cm3": 4.93, "youngs_modulus_gpa": 106.317, "mean_coordination": 5.054, "mean_bond_length_angstrom": 2.004, "formation_energy_ev_per_atom": -2.296, "static_dielectric_constant": 11.103, "refractive_index": 1.85, "bulk_modulus_gpa": 96.926, "shear_modulus_gpa": 40.358, "electronic_dielectric_constant": 3.309, "hse06_gap_between_levels_at_gamma_ev": 2.762, "failures": [], "structure_from_the_learned_potential": {"cubic_cell_side_angstrom": 10.714, "positions_angstrom": {"In": [[3.96, 3.914, 8.784], [4.093, 7.886, 5.981], [9.141, 4.588, 1.824], [0.428, 7.574, 5.187], [5.174, 7.077, 9.727], [7.629, 4.39, 9.147], [3.406, 9.601, 0.956], [9.798, 2.455, 7.702]], "Mg": [[10.316, 1.476, 2.031], [5.1, 1.329, 10.654], [10.254, 0.374, 5.139], [1.532, 0.329, 9.298], [1.685, 4.481, 2.683], [7.323, 5.398, 4.871], [4.355, 0.881, 6.581], [2.339, 7.54, 8.628], [1.65, 7.273, 0.882], [7.212, 1.86, 5.225], [9.142, 7.279, 10.347]], "O": [[2.599, 0.554, 7.62], [4.499, 6.221, 4.797], [0.761, 1.316, 0.514], [0.613, 3.524, 6.608], [1.456, 0.975, 5.321], [8.866, 10.048, 6.406], [0.61, 5.511, 4.825], [8.869, 4.832, 3.821], [8.694, 2.509, 2.481], [8.494, 6.252, 8.773], [4.544, 3.213, 10.62], [6.496, 0.435, 9.414], [7.556, 8.897, 2.167], [7.655, 2.521, 8.204], [1.197, 9.11, 8.894], [2.554, 6.145, 2.203], [2.662, 2.745, 1.916], [5.196, 6.092, 0.951], [2.643, 3.969, 4.417], [3.769, 4.232, 6.737], [4.272, 7.774, 7.99], [5.997, 9.092, 4.911], [1.345, 9.16, 1.337], [8.27, 0.518, 1.029], [10.574, 10.62, 3.219], [4.343, 8.529, 2.694], [9.008, 7.939, 4.139], [5.693, 5.149, 8.985], [5.487, 10.319, 1.065], [3.162, 0.797, 10.657], [6.906, 7.974, 10.321], [0.376, 6.629, 10.234], [6.393, 0.744, 6.643], [4.952, 2.057, 8.223], [3.42, 9.85, 5.735], [6.849, 6.66, 3.352], [2.508, 0.126, 2.832], [6.206, 2.188, 1.463], [3.286, 7.869, 10.499], [9.022, 6.788, 1.613], [9.203, 2.077, 5.595], [9.082, 9.161, 9.654], [4.215, 1.873, 4.807], [8.905, 4.907, 6.503], [7.364, 6.917, 6.39], [2.097, 7.039, 6.463], [2.07, 3.113, 9.94], [9.788, 3.828, 9.252], [0.496, 2.799, 3.491], [5.014, 4.452, 2.965], [10.524, 0.698, 8.315], [1.477, 8.54, 3.816], [7.0, 0.705, 3.472], [2.146, 5.32, 8.536], [0.346, 4.379, 1.184], [7.575, 4.436, 0.504], [6.5, 3.687, 5.307], [0.684, 9.581, 6.256], [9.829, 7.529, 6.935]], "Si": [[8.118, 7.472, 2.759], [6.445, 1.431, 8.105], [2.046, 10.513, 6.313], [8.721, 6.342, 7.197], [1.209, 9.779, 2.845], [7.515, 1.504, 2.082], [2.185, 2.056, 0.512]], "Sn": [[10.128, 3.814, 4.947], [0.728, 4.689, 9.922], [4.43, 6.482, 2.776], [2.406, 1.922, 3.832], [10.188, 9.463, 8.006], [7.413, 9.808, 10.651], [4.608, 3.913, 4.906], [5.695, 4.161, 1.127], [5.918, 9.719, 2.985], [7.785, 8.677, 5.58], [1.966, 5.008, 6.358]]}}, "structure_relaxed_by_dft": {"cubic_cell_side_angstrom": 10.695, "positions_angstrom": {"In": [[3.948, 3.895, 8.761], [4.089, 7.882, 5.959], [9.126, 4.589, 1.823], [0.425, 7.568, 5.188], [5.167, 7.054, 9.703], [7.616, 4.371, 9.119], [3.395, 9.569, 0.932], [9.79, 2.45, 7.682]], "Mg": [[10.293, 1.474, 2.021], [5.093, 1.321, 10.622], [10.229, 0.368, 5.129], [1.524, 0.338, 9.289], [1.687, 4.473, 2.675], [7.31, 5.395, 4.879], [4.35, 0.873, 6.566], [2.347, 7.533, 8.601], [1.642, 7.25, 0.879], [7.212, 1.861, 5.22], [9.115, 7.266, 10.339]], "O": [[2.589, 0.576, 7.612], [4.485, 6.2, 4.793], [0.77, 1.309, 0.518], [0.614, 3.53, 6.602], [1.443, 0.986, 5.307], [8.849, 10.035, 6.41], [0.612, 5.51, 4.813], [8.849, 4.839, 3.821], [8.68, 2.517, 2.494], [8.459, 6.245, 8.773], [4.518, 3.2, 10.604], [6.5, 0.413, 9.394], [7.516, 8.896, 2.17], [7.652, 2.5, 8.176], [1.209, 9.097, 8.878], [2.568, 6.125, 2.192], [2.673, 2.741, 1.913], [5.195, 6.072, 0.94], [2.639, 3.96, 4.405], [3.759, 4.211, 6.722], [4.291, 7.79, 7.971], [5.954, 9.073, 4.901], [1.335, 9.138, 1.324], [8.27, 0.526, 1.031], [10.555, 10.601, 3.21], [4.33, 8.506, 2.677], [8.97, 7.94, 4.143], [5.68, 5.126, 8.956], [5.47, 10.307, 1.052], [3.16, 0.792, 10.624], [6.89, 7.957, 10.319], [0.358, 6.615, 10.215], [6.389, 0.718, 6.619], [4.953, 2.037, 8.212], [3.411, 9.845, 5.725], [6.816, 6.652, 3.351], [2.51, 0.122, 2.824], [6.191, 2.176, 1.459], [3.275, 7.832, 10.469], [9.0, 6.787, 1.62], [9.191, 2.07, 5.584], [9.067, 9.146, 9.647], [4.218, 1.859, 4.785], [8.882, 4.899, 6.499], [7.361, 6.926, 6.385], [2.105, 7.036, 6.453], [2.061, 3.106, 9.91], [9.766, 3.823, 9.232], [0.495, 2.8, 3.474], [5.032, 4.433, 2.966], [10.499, 0.693, 8.311], [1.475, 8.513, 3.804], [6.986, 0.71, 3.475], [2.14, 5.319, 8.516], [0.357, 4.373, 1.181], [7.564, 4.416, 0.499], [6.494, 3.68, 5.315], [0.675, 9.574, 6.246], [9.84, 7.503, 6.951]], "Si": [[8.088, 7.472, 2.762], [6.447, 1.405, 8.084], [2.035, 10.509, 6.305], [8.708, 6.338, 7.199], [1.208, 9.756, 2.835], [7.506, 1.507, 2.086], [2.194, 2.057, 0.507]], "Sn": [[10.115, 3.808, 4.932], [0.724, 4.683, 9.898], [4.445, 6.466, 2.771], [2.404, 1.919, 3.821], [10.174, 9.435, 8.005], [7.406, 9.787, 10.653], [4.603, 3.903, 4.897], [5.684, 4.144, 1.121], [5.875, 9.724, 2.982], [7.743, 8.692, 5.577], [1.968, 5.008, 6.34]]}}, "run_times": ["melt and quench on the learned potential PET-MAD-S 1.6 (with VASP's single points, to correct its pressure), 6 runs (96 to 103 atoms): 1,686 to 4,146 s each on 16 vCPUs (AMD EPYC, Intel Xeon).", "r²SCAN+rVV10 relaxation in VASP, 6 runs (96 to 103 atoms): 402 to 1,600 s each on 16 vCPUs (AMD EPYC, Intel Xeon).", "r²SCAN response to a field in VASP, 4 runs (96 to 103 atoms): 1,340 to 2,166 s each on 16 vCPUs (AMD EPYC, Intel Xeon).", "r²SCAN+rVV10 force constants in VASP, 4 runs (96 to 103 atoms): 607 to 892 s each on 16 vCPUs (AMD EPYC, Intel Xeon).", "r²SCAN+rVV10 elastic constants in VASP, 6 runs (96 to 103 atoms): 1,086 to 2,248 s each on 16 vCPUs (AMD EPYC).", "HSE06 levels in VASP, 4 runs (96 to 103 atoms): 182 to 361 s each on 16 vCPUs (AMD EPYC).", "r²SCAN optical spectrum in VASP, 4 runs (96 to 103 atoms): 1,132 to 2,009 s each on 16 vCPUs (AMD EPYC)."]}